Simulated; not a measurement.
{"formula": "Pd2CuGa", "space_group": "Fm-3m", "property": "optical response and colour of a metal", "method": {"name": "r²SCAN", "program": "dft", "known_error": "In our tests on 21 metals, its reflectance near 633 nm missed the measured one by 4 percentage points in the median, but by 19 to 28 in copper, TiN and AuAl₂, and in an earlier test by 38 in VN."}, "notes": ["The spectrum is that of independent particles, without local fields or spin–orbit coupling. The free electrons' damping isn't calculated, but taken as 0.1 eV. The transitions between bands are smeared by 0.1 eV, and their lifetimes, which would smooth peaks and dips, are left out.", "A reflectance is a flat surface's at normal incidence, and the colour is that of its mirror reflection in daylight. They and ε are means over polarisations. The film is free-standing and has that mean ε, and the sunlight is AM1.5G. The sphere is far smaller than the wavelength, and a value for a range is a mean over photon energy.", "r²SCAN puts the filled d bands of Cu too high, so any transitions from them begin too low, in a true metal by some tenths of an eV.", "The lowest plasmon is taken as the first energy at which ε₁ rises through zero with an ε₂ under 2, or under 5 if that zero is sharp."], "caution": "The crystal's structure or ground state is in some doubt; see the notes after the results.", "structure": {"cell": {"a": 6.029}, "sites": [["Pd", "8c", 0.25, 0.25, 0.25], ["Cu", "4a", 0, 0, 0], ["Ga", "4b", 0.5, 0.5, 0.5]], "relaxed_in": "r²SCAN", "starting_structure": "a calculated one from the Alexandria database"}, "values": {"unscreened_plasma_energy_of_free_electrons_eV": 7.22, "lowest_plasmon_eV": null, "interband_onset_eV": null, "reflectance_percent": {"450 nm": 44, "550 nm": 55, "633 nm": 60, "650 nm": 61}, "permittivity_at_633_nm": {"ε1": -6.8, "ε2": 11}, "interband_ε2": {"0.5 eV": 30, "0.75 eV": 25, "1 eV": 12, "1.25 eV": 6.7, "1.5 eV": 7.9, "2 eV": 10, "3 eV": 7.8, "5 eV": 6.8}, "plasmonic_quality_−ε1/ε2_at_633_nm": 0.61, "colour_CIELAB": {"L*": 79, "a*": 1, "b*": 10, "C*": 10}, "sunlight_absorbed_by_an_opaque_piece_percent": 32, "daylight_through_a_10_nm_film_percent": 39, "absorption_of_a_small_sphere_in_water_um2_per_um3": {"400 to 700 nm": 28, "700 to 1350 nm": 5.5}, "mean_interband_ε2_from_800_to_2500_nm": 16}, "ground_state": {"method": "r²SCAN", "program": "dft", "energy_above_hull_meV_per_atom": 16, "magnetic_order": "none"}, "notes_on_the_results": {"notes": ["The mean ε₁ first rises through zero at 3.98 eV, but with an ε₂ of 6.0 that is too damped to count as a plasmon. The mean ε has no plasmon up to 24 eV.", "Up to 8 eV, the mean ε₂ of the transitions between bands has a local peak of 11 at 1.8 eV. It is already over 1 at 0.3 eV, the lowest energy that is looked at, so no onset is given.", "The absorption of a small sphere of it in water has no strong, clear peak between 0.5 and 5 eV. The sphere's plasmon needs ε₁ near −3.5 and a small ε₂.", "The remaining notes are on the crystal's structure and ground state.", "The crystal lies 16 meV per atom above another structure of this formula, one from OQMD in space group I4/mmm."]}, "run_times": {"this_property": ["r²SCAN single point with independent-particle optics (4 atoms, 10×10×10 k-mesh, 64 bands, k·p interpolation between the k-points): 26 s on 4 vCPUs (Intel Xeon)."]}}